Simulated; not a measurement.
{"formula": "Mg2HgCdS4", "space_group": "I-42m", "property": "band gap under pressure", "method": {"name": "r²SCAN, from cells of slightly less and more volume with the shape and atoms relaxed, at 0 K", "program": "dft", "known_error": "In our tests of r²SCAN on nine mostly stiff crystals without moments, the gap's dE/d ln V was on average 1.0 eV from the measured one and its dE/dP 7 meV per GPa, though a soft crystal's error per GPa can be many times that."}, "notes": ["The slopes leave out spin–orbit coupling, which can change them.", "The remaining notes are on the crystal's structure and ground state.", "The gap in r²SCAN is typically 20 to 30% too narrow, by our tests."], "values": {"gap_slope_with_pressure_meV_per_GPa": 50.6, "gap_slope_with_log_volume_eV": -3.01, "least_direct_gap_slope_with_log_volume_eV": -3.01, "hydrostatic_bulk_modulus_GPa": 59.4}, "structure": {"cell": {"a": 5.799, "c": 11.475}, "sites": [["Mg", "4d", 0, 0.5, 0.25], ["Hg", "2a", 0, 0, 0], ["Cd", "2b", 0, 0, 0.5], ["S", "8i", 0.2479, 0.2479, 0.3673]], "relaxed_in": "r²SCAN", "starting_structure": "a calculated one from the Alexandria database"}, "ground_state": {"method": "r²SCAN", "program": "dft", "energy_above_hull_meV_per_atom": 27, "band_gap_eV": 2.03, "band_gap_with_spin_orbit_eV": 2.02, "magnetic_order": "none"}, "notes_on_the_results": {"notes": ["With 2% less and more volume (steps of 0.02 in ln V), and the shape and atoms relaxed, the pressure changes by +1.24 and −1.14 GPa, which is a bulk modulus of 59.4 GPa. Each 1% of volume changes a by 0.31% and c by 0.38%.", "The r²SCAN gap changes by +60 meV when squeezed and by −60 meV when stretched, so dE/d ln V is −3.01 eV and dE/dP is 50.6 meV per GPa.", "The gap stays direct, so the least direct gap has nearly the same slope."]}, "run_times": {"this_property": ["r²SCAN relaxation in a fixed cell, 5 runs (8 atoms, 200 k-points): from 10 s (1 step) to 19 s (3 steps) on 4 vCPUs (AMD EPYC), summing to 71 s.", "r²SCAN single point with band energies, 3 runs (8 atoms, 75 k-points, bands at 37 k-points): 9 to 10 s each on 4 vCPUs (AMD EPYC), summing to 29 s.", "Together these used 6.7 vCPU-minutes."]}}